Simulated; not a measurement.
{"formula": "Li3FeO4", "space_group": "P2/c", "property": "magnetic ground state among collinear orders", "method": {"name": "r²SCAN+U (U = 2.5 eV on Fe)", "program": "dft", "known_error": "On oxides and halides with a U in our tests, it told rightly whether a magnet has a net moment or is an antiferromagnet in 158 of 184, missed measured ordered moments by 0.3 μB on average, and gave an order to 10 of 11 that really have none. Its competing phases and elements may have used any of our builds. Put on one zero, their energies agreed within 0.13 meV per atom in nine of ten, but about one magnetic run in fifty ended in another state."}, "notes": ["The moments are spins alone, and a site's is that within a sphere whose radius is about 0.4 of its atom's shortest bond.", "A label such as O1 counts that element's sites, in the structure's order.", "In our tests on oxides, the gap in r²SCAN with a U missed measured ones by 0.5 eV on average, and was about as often too wide as too narrow."], "caution": "Some of these results are doubtful; see the notes after them.", "values": {"magnetic_order": "antiferromagnetic", "kind_of_order_is_decided_in_this_method": true, "net_moment_μB_per_formula_unit": 0.0, "site_moments_μB": {"Fe": [2.56, -2.56], "O1": [0.08, -0.08], "O2": [0.03, -0.03]}, "list_of_orders": [{"order": "spins opposed in all of the Fe–Fe pairs at 2.91 Å, all at 4.79 Å and all at 5.65 Å", "energy_meV_per_magnetic_atom": -21}, {"order": "the ground state's order (spins opposed in all of the Fe–Fe pairs at 2.91 Å, all at 4.79 Å and none at 5.65 Å)", "energy_meV_per_magnetic_atom": -21}, {"order": "spins opposed in all of the Fe–Fe pairs at 2.91 Å, none at 4.79 Å and all at 5.65 Å", "energy_meV_per_magnetic_atom": -18.9}, {"order": "spins opposed in all of the Fe–Fe pairs at 2.91 Å, none at 4.79 Å and none at 5.65 Å", "energy_meV_per_magnetic_atom": -18.4}, {"order": "parallel spins", "energy_meV_per_magnetic_atom": 0}]}, "structure": {"cell": {"a": 4.996, "b": 5.715, "c": 4.882, "beta": 110.26}, "sites": [["Li", "2e", 0, 0.1182, 0.25], ["Li", "2e", 0, 0.6318, 0.25], ["Li", "2f", 0.5, 0.8816, 0.25], ["Fe", "2f", 0.5, 0.3605, 0.25], ["O", "4g", 0.2625, 0.1486, 0.0284], ["O", "4g", 0.2833, 0.3921, 0.4916]], "relaxed_in": "r²SCAN+U (U = 2.5 eV on Fe)", "starting_structure": "a calculated one from the Open Quantum Materials Database"}, "ground_state": {"method": "r²SCAN+U", "program": "dft", "energy_above_hull_meV_per_atom": 0}, "notes_on_the_results": {"notes": ["By their coarse meshes of k-points, the list's energies can be several meV off.", "Spins are opposed in all of the Fe–Fe pairs at 2.92 Å. The spins form alternating (001) layers, 2.3 Å apart.", "This is the lowest state found from 18 collinear starts. The list's distances and energies, per Fe, are from rougher runs with fewer k-points, on the structure relaxed from parallel spins. With the two compared states relaxed and with the full k-points, this state lies 22 meV per Fe below parallel spins. The list leaves out further states, from −13.0 up."]}}